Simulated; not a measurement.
{"formula": "Y4PdAg2Ga", "space_group": "R-3m", "property": "relaxed structure and formation energy", "method": {"name": "r²SCAN", "program": "dft", "known_error": "On alloys and other crystals with few anions or none in our tests, it missed measured formation enthalpies by 0.05 eV per atom and volumes by 1.5% on average. Its competing phases and elements may have used any of our builds. Put on one zero, their energies agreed within 0.13 meV per atom in nine of ten, but about one magnetic run in fifty ended in another state."}, "notes": ["A learned potential took the relaxation's first steps, and DFT finished it. No distortion of lower symmetry was looked for, except any that an order of spins or orbitals brings, so the crystal may be unstable against one.", "The hull is built from a list of measured and predicted phases of these elements, in the same method. Most of those were relaxed by a learned potential and then loosely by DFT, which in a few left the potential's cell as it was.", "In our tests the cohesive energies of 22 transition metals missed by 0.4 eV per atom on average, and a compound carries its elements' errors in proportion.", "The states at the Fermi level are averaged over about 0.1 eV.", "A label such as Y1 counts that element's sites, in the structure's order.", "The formation energy is relative to hcp Y (ferromagnetic in r²SCAN, unlike the real metal; the moments lower that metal by about 40 meV per Y atom), fcc Pd (ferromagnetic in r²SCAN, unlike the real metal; the moments lower that metal by about 10 meV per Pd atom), fcc Ag and α-Ga.", "Our list of phases has no other structure of this formula, so none was compared."], "values": {"formation_energy_eV_per_atom": -0.559, "energy_above_hull_meV_per_atom": 23, "cohesive_energy_eV_per_atom": 4.2, "band_gap_eV": 0.0, "states_at_fermi_level_per_eV_per_atom": 0.63, "unenhanced_sommerfeld_coefficient_mJ_per_K2_per_mol_of_atoms": 1.48, "density_g_per_cm3": 6.76, "volume_Å3_per_atom": 22.94, "magnetic_order": "none", "dimensions_of_bonding": 3, "is_polar": false, "nearest_neighbours_Å": {"Y–Pd": 3.04, "Y–Ag": 3.05, "Y–Ga": 3.12}, "neighbours": {"Y1": "1 Pd at 3.04 Å, 4 Ag (3 at 3.05 and 1 at 3.09 Å), 3 Ga at 3.12 Å and 6 Y (3 at 3.57 and 3 at 3.66 Å)", "Y2": "3 Pd at 3.08 Å, 4 Ag (1 at 3.13 and 3 at 3.14 Å), 1 Ga at 3.15 Å and 6 Y (3 at 3.52 and 3 at 3.57 Å)", "Pd": "8 Y (2 at 3.04 and 6 at 3.08 Å) and 6 Ag at 3.62 Å", "Ag": "8 Y at 3.05 to 3.14 Å, 3 Ga at 3.54 Å and 3 Pd at 3.62 Å", "Ga": "8 Y (6 at 3.12 and 2 at 3.15 Å) and 6 Ag at 3.54 Å"}, "lowest_mixture_of_other_formulas": [{"formula": "YAg", "space_group": "Pm-3m", "share_of_atoms": 0.5, "formation_energy_eV_per_atom": -0.323, "structure_is_from": "the Materials Project"}, {"formula": "YGa", "space_group": "Cmcm", "share_of_atoms": 0.25, "formation_energy_eV_per_atom": -0.764, "structure_is_from": "the Materials Project"}, {"formula": "YPd", "space_group": "Cmcm", "share_of_atoms": 0.25, "formation_energy_eV_per_atom": -0.921, "structure_is_from": "the Materials Project"}], "energy_above_that_mixture_meV_per_atom": 23}, "structure": {"cell": {"a": 5.059, "c": 24.832}, "sites": [["Y", "6c", 0, 0, 0.1224], ["Y", "6c", 0, 0, 0.373], ["Pd", "3a", 0, 0, 0], ["Ag", "6c", 0, 0, 0.2469], ["Ga", "3b", 0, 0, 0.5]], "relaxed_in": "r²SCAN", "before_relaxation": {"source": "a calculated one from the Alexandria database", "space_group": "R-3m", "cell": {"a": 5.089, "c": 24.929}, "sites": [["Y", "6c", 0, 0, 0.1226], ["Y", "6c", 0, 0, 0.3731], ["Pd", "3a", 0, 0, 0], ["Ag", "6c", 0, 0, 0.2467], ["Ga", "3b", 0, 0, 0.5]]}}, "notes_on_the_results": {"notes": ["No lower state came from starting with parallel or opposed spins."]}, "run_times": {"relaxation_and_ground_state": ["The learned potential PET-MAD, first guess at the structure, which DFT may not use (8 atoms): 15 s on 4 vCPUs (AMD EPYC).", "r²SCAN single point, 11 runs: from 8 s (8 atoms, 49 k-points, spin-polarised) to 35 s (16 atoms, 98 k-points, spin-polarised, light settings) on 4 vCPUs (AMD EPYC), summing to 3.1 min.", "r²SCAN relaxation, 2 runs (8 atoms): 9 s (242 k-points, 5 steps) and 11 s (500 k-points, 4 steps) on 16 vCPUs (AMD EPYC).", "r²SCAN single point with band energies (8 atoms, 256 k-points, bands at 150 k-points): 10 s on 16 vCPUs (AMD EPYC).", "Together these used 22 vCPU-minutes."]}}